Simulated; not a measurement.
{"formula": "AgBi2RuO6", "space_group": "R3", "property": "orbital make-up of the electronic states", "method": {"name": "r²SCAN, with Löwdin's projections of the states", "program": "our DFT code", "known_error": "In our tests on 61 crystals, our DFT code and VASP agreed within 0.05 eV on a centre and 1 point on a share nine times in ten, but another choice of orbitals often changes a share by 10 to 60% of itself, and typically moves a centre by 0.1 eV, or by 0.3 for an early metal's d and 0.7 for a metal's p."}, "notes": ["Our DFT code projects the states on free atoms' orbitals, made orthogonal by Löwdin's method, and our own script averages over energy, so counts and shares are approximate.", "A shell's centre is the mean energy of the middle 80% of its filled states, over all its element's atoms, and its marks are the means around their 10% and 90% points. Its count includes its share of the bonds, so a formally empty shell has one too.", "What a shell has below the lowest energy that is counted, as in the 2s bands of N, O and F, is left out, so its count can be short.", "Energies are from the valence-band top, and states are counted down to −12 eV, or −17 for Bi 6s. A shell may have gaps between its marks, so its centre is a mean and needn't be a level. Weight in a distant band can pull a mark far out, and the centre too.", "The shares of the highest filled and the lowest empty state are means over any states that are degenerate with them. Those within 0.3 eV can differ, since a flatter band nearby can outweigh that state.", "The rest of the states lies in shells that aren't named, such as most elements' outer s, or in no orbital, as between the atoms. Most metals' empty p shells aren't projected on, so their neighbours' counts and shares take in part of that weight.", "These states are calculated without spin–orbit coupling, which would split Bi 6p.", "The remaining notes are on the crystal's structure and ground state.", "With spin–orbit coupling a gap in r²SCAN is usually too narrow, so it needn't be nearer the real one than the gap without.", "The magnetic orders were compared without spin–orbit coupling, which is strong on Ru, and can change which is lowest.", "r²SCAN can choose the wrong magnetic order, or give one to a crystal that really has none."], "caution": "The crystal's structure or ground state is in some doubt; see the notes after the results.", "values": {"filled_shells": {"Ag 4d": {"electrons_per_atom": 9.8, "centre_eV": -2.29, "lower_mark_eV": -4.3, "upper_mark_eV": -0.8}, "Bi 6s": {"electrons_per_atom": 1.8, "centre_eV": -9.08, "lower_mark_eV": -10.8, "upper_mark_eV": -1.8}, "Bi 6p": {"electrons_per_atom": 1.3, "centre_eV": -4.47, "lower_mark_eV": -6.5, "upper_mark_eV": -1.6}, "Ru 4d": {"electrons_per_atom": 5.7, "centre_eV": -4.15, "lower_mark_eV": -6.5, "upper_mark_eV": -0.6}, "O 2p": {"electrons_per_atom": 4.9, "centre_eV": -3.6, "lower_mark_eV": -6.3, "upper_mark_eV": -1.1}}, "shares_within_0.3_eV_of_the_valence_band_top_percent": {"O 2p": 52, "Ru 4d": 22, "Ag 4d": 15, "Bi 6s": 5, "Bi 6p": 3, "the rest": 3}, "shares_within_0.3_eV_of_the_conduction_band_bottom_percent": {"Ru 4d": 60, "O 2p": 26, "Bi 6p": 7, "Ag 4d": 2, "Bi 6s": 1, "the rest": 4}, "shares_of_the_highest_filled_state_percent": {"O 2p": 53, "Ru 4d": 23, "Ag 4d": 13, "Bi 6s": 4, "Bi 6p": 3, "the rest": 2}, "shares_of_the_lowest_empty_state_percent": {"Ru 4d": 61, "O 2p": 20, "Bi 6p": 10, "Ag 4d": 2, "the rest": 6}}, "structure": {"cell": {"a": 5.834, "c": 14.26}, "sites": [["Ag", "3a", 0, 0, 0], ["Bi", "3a", 0, 0, 0.2371], ["Bi", "3a", 0, 0, 0.7505], ["Ru", "3a", 0, 0, 0.5366], ["O", "9b", 0.0736, 0.3526, 0.1357], ["O", "9b", 0.0718, 0.6602, 0.2946]], "relaxed_in": "r²SCAN", "starting_structure": "a calculated one from the Alexandria database"}, "ground_state": {"method": "r²SCAN", "program": "our DFT code", "energy_above_hull_meV_per_atom": 47, "magnetic_order": "antiferromagnetic"}, "notes_on_the_results": {"notes": ["The remaining notes are on the crystal's structure and ground state.", "A non-collinear magnetic order, of which none was calculated, is likely to be lower.", "In its magnetic order, a distortion strains the crystal by up to 1.7% and shifts atoms by up to 0.06 Å, which is averaged out in the structure that is given.", "Without a U, the gap in r²SCAN of a compound with moments on an open d shell can be several times too narrow."]}, "run_times": {"this_property": ["Our DFT code, r²SCAN single point with density of states (20 atoms, 100 k-points, 700-point k-mesh for the density of states, spin-polarised): 7.7 min on 16 vCPUs (AMD EPYC)."]}}